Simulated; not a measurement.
{"formula": "CsRbPaO4", "space_group": "I4mm", "property": "relaxed structure and formation energy", "method": {"name": "r²SCAN", "program": "dft", "known_error": "On compounds of Pa to Cm in our tests, with or without rVV10, it missed over 50 measured formation enthalpies by 0.07 to 0.08 eV per atom and 147 volumes by 2.2% on average. Its competing phases and elements may have used any of our builds. Put on one zero, their energies agreed within 0.13 meV per atom in nine of ten, but about one magnetic run in fifty ended in another state."}, "notes": ["A learned potential took the relaxation's first steps, and DFT finished it. No distortion of lower symmetry was looked for, except any that an order of spins or orbitals brings, so the crystal may be unstable against one.", "The values with spin–orbit coupling rest on a further run, with no atom moved and the spins started along c. All the others leave it out. With Pa to Cm we haven't tested the coupling's effect on the formation energy against measurement, and it can differ much between functionals and between programs.", "The hull is built from a list of measured and predicted phases of these elements, in the same method. Most of those were relaxed by a learned potential and then loosely by DFT, which in a few left the potential's cell as it was.", "In our tests the cohesive energies of Th to Cm missed by up to 1 eV per atom.", "The states at the Fermi level are averaged over about 0.1 eV.", "A label such as O1 counts that element's sites, in the structure's order.", "The formation energy is relative to bcc Cs, bcc Rb, tetragonal Pa and O₂ molecules.", "Our list of phases has no other structure of this formula, so none was compared.", "Few compounds of Pa have been made, so a missing competing phase is likelier than usual.", "Protactinium has no stable isotope, so this crystal is radioactive.", "Without a U, r²SCAN can turn an insulating oxide or halide with moments into a metal.", "r²SCAN can give a metal moments that are too large, or that the real one lacks, and can choose the wrong order."], "caution": "Some of these results are doubtful; see the notes after them.", "structure": {"cell": {"a": 4.457, "c": 14.525}, "sites": [["Cs", "2a", 0, 0, 0], ["Rb", "2a", 0, 0, 0.3064], ["Pa", "2a", 0, 0, 0.6589], ["O", "2a", 0, 0, 0.5205], ["O", "2a", 0, 0, 0.797], ["O", "4b", 0, 0.5, 0.1607]], "relaxed_in": "r²SCAN", "before_relaxation": {"source": "a calculated one from the Alexandria database", "space_group": "I4mm", "cell": {"a": 4.486, "c": 14.747}, "sites": [["Cs", "2a", 0, 0, 0], ["Rb", "2a", 0, 0, 0.306], ["Pa", "2a", 0, 0, 0.659], ["O", "2a", 0, 0, 0.522], ["O", "2a", 0, 0, 0.7958], ["O", "4b", 0, 0.5, 0.1605]]}}, "values": {"formation_energy_eV_per_atom": -2.656, "energy_above_hull_meV_per_atom": 68, "cohesive_energy_eV_per_atom": 5.39, "band_gap_eV": 0.0, "states_at_fermi_level_per_eV_per_atom": 0.23, "unenhanced_sommerfeld_coefficient_mJ_per_K2_per_mol_of_atoms": 0.55, "density_g_per_cm3": 5.91, "volume_Å3_per_atom": 20.61, "magnetic_order": "antiferromagnetic", "kind_of_order_is_decided_in_this_method": false, "net_moment_μB_per_formula_unit": 0.0, "formation_energy_with_spin_orbit_eV_per_atom": -2.7, "band_gap_with_spin_orbit_eV": 0.0, "states_at_fermi_level_with_spin_orbit_per_eV_per_atom": 0.52, "dimensions_of_bonding": 3, "is_polar": true, "nearest_neighbours_Å": {"Pa–O": 2.01, "Cs–O": 2.95, "Rb–O": 3.07}, "neighbours": {"Cs": "9 O (1 at 2.95, 4 at 3.17 and 4 at 3.23 Å)", "Rb": "9 O (4 at 3.07, 1 at 3.11 and 4 at 3.15 Å)", "Pa": "6 O (2 at 2.01 and 4 at 2.23 Å) [PaO₆ octahedron, uneven bonds]", "O1": "1 Pa at 2.01 Å, 1 Rb at 3.11 Å and 4 Cs at 3.17 Å", "O2": "1 Pa at 2.01 Å, 1 Cs at 2.95 Å and 4 Rb at 3.15 Å", "O3": "2 Pa at 2.23 Å (179° apart), 2 Rb at 3.07 Å and 2 Cs at 3.23 Å"}, "shortest_distances_of_other_pairs_Å": {"Rb–Pa": 3.81, "Cs–Pa": 3.91}, "lowest_mixture_of_other_formulas": [{"formula": "RbPaO3", "space_group": "Pm-3m", "share_of_atoms": 0.714, "formation_energy_eV_per_atom": -3.357, "structure_is_from": "the Materials Project"}, {"formula": "Cs2O2", "space_group": "Immm", "share_of_atoms": 0.286, "formation_energy_eV_per_atom": -1.144, "structure_is_from": "the Materials Project"}], "energy_above_that_mixture_meV_per_atom": 68}, "notes_on_the_results": {"notes": ["Through its 6 O, Pa shares corners with 4 Pa (Pa–O–Pa 179°). That count leaves out Cs and Rb.", "The magnetic order is undecided, since the lowest states are too close to rank with confidence.", "It has no gap, as the valence and conduction bands overlap, by at least 0.32 eV.", "With spin–orbit coupling it has no gap, as the valence and conduction bands overlap by at least 1.06 eV. Without it there is none, as they overlap by at least 0.32 eV. The two overlaps come from different k-points, so a change in them needn't all be the coupling's. Spin–orbit coupling's change in the states at the Fermi level is so large that it may come from a sharp peak in the density of states, and is then unreliable.", "The moments vanish in a run with spin–orbit coupling, so the magnetic order that is given may exist only without it."]}, "run_times": {"relaxation_and_ground_state": ["The learned potential PET-MAD, first guess at the structure, which DFT may not use (7 atoms): 9 s on 4 vCPUs (AMD EPYC).", "r²SCAN single point, 12 runs: from 11 s (7 atoms, 147 k-points, light settings) to 68 s (7 atoms, 800 k-points, spin-polarised) on 4 vCPUs (Intel Xeon), summing to 6.5 min.", "r²SCAN single point, 3 runs (14 atoms, spin-polarised): from 15 s (100 k-points, light settings) to 31 s (392 k-points) on 16 vCPUs (Intel Xeon), summing to 76 s.", "r²SCAN relaxation (7 atoms, 288 k-points, spin-polarised, 5 steps): 21 s on 16 vCPUs (Intel Xeon).", "r²SCAN single point with band energies, 3 runs (14 atoms, 392 k-points, spin-polarised): from 19 s (bands at 6 k-points) to 80 s (bands at 256 k-points) on 16 vCPUs, summing to 2.6 min.", "r²SCAN single point with density of states (14 atoms, 98 k-points, 784-point k-mesh for the density of states, spin-polarised): 35 s on 16 vCPUs (Intel Xeon).", "r²SCAN+SOC single point with density of states, 2 runs (14 atoms, 98 k-points, 784-point k-mesh for the density of states): 82 to 83 s each on 16 vCPUs (Intel Xeon).", "r²SCAN+SOC single point with band energies, 2 runs (14 atoms, 98 k-points, bands at 10 k-points): 45 to 47 s each on 16 vCPUs (Intel Xeon).", "r²SCAN+SOC single point with density of states (14 atoms, 98 k-points, 784-point k-mesh for the density of states): 10 min on 16 vCPUs (Intel Xeon).", "r²SCAN+SOC single point with band energies (14 atoms, 98 k-points, bands at 10 k-points): 3.6 min on 16 vCPUs (AMD EPYC).", "Together these used 6.6 vCPU-hours."]}}